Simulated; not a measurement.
{"material": "amorphous SiO₂/largely crystalline HfO₂ with an oxide layer of 75% Sn and 25% Sr", "family": "dipole layers between amorphous silica and largely crystalline hafnia", "design": {"dopant": "Sr", "codopant": "Sn", "share": 75}, "added_cations_1e14_per_cm2": {"Sn": 5.44, "Sr": 1.81}, "method": "Learned potentials made this structure. NEP89 quenched the two films, and PET-MAD relaxed them, and then, with every mass set to 25 u, melted the middle of the stack at 5000 K, held it at 3200 K for 4.5 ps, cooled it to 1400 K in 9 ps and then to 100 K, and relaxed it. r²SCAN at 500 eV (PAW, Γ point, dipole correction) then relaxed it for up to 12 steps, towards 0.12 eV/Å. Atoms tagged 0 stayed where the potentials put them, and those tagged 2 moved as one body. The undoped stacks' and crystalline oxides' values were calculated beforehand in the DFT code, with the same PAW files. A threshold shift is the vacuum step of a blank, which is the same stack with a layer of HfO₂, less this stack's.", "check_against_measurements": "This method missed its check: for six elements, differences between mean shifts were 0.32 V off, where 0.25 was allowed and predicting no change gives 0.44. That supports a large change's direction, and not its size. The other quantities are unchecked. No measured shift was compared for Sn. Measured with Sr alone, in other stacks: the most negative of five caps of unknown dose (Kirsch et al., Applied Physics Letters, 2008), whose shifts were 0.25 to 0.6 V in size (Sivasubramani et al., VLSI Symposium 2007).", "limits": "There is no silicon channel, gate metal or fixed charge, and the layer was put at the interface by hand. The potentials have no explicit long-range electrostatics. PET-MAD's energies favour large dipoles more than r²SCAN's do, so it probably exaggerates differences between layers. The slab's free faces can set its gap. The melt's height is fixed by an assumed volume for each oxide, which the added thickness mostly repeats.", "note": "This is one small glass. Its step scatters from glass to glass by 0.6 to 1.2 V, depending on the layer, so only the mean of many is a prediction. A state's shares are as the DFT code divides it among the atoms, and another division would give other shares.", "zero_of_the_shifts": "The blank only adds HfO₂ to HfO₂, which should shift nothing, yet its vacuum step lies 0.26 ± 0.05 V from that of the stack with no layer, for an unknown cause. So the zero of these shifts is unsure by about that much, and those from the blank were mostly more negative than the measured ones.", "threshold_shift_of_all_cells_V": {"mean": -0.288, "standard_error": 0.073, "cells": 123, "mean_from_the_stack_with_no_layer": -0.022}, "r2SCAN": {"vacuum_step_hafnia_less_silica_eV": -1.49, "slab_gap_eV": 1.084, "highest_filled_state_shares": {"O": 0.95, "Si": 0.03, "Hf": 0.0, "Sn": 0.0, "Sr": 0.02}, "lowest_empty_state_shares": {"O": 0.57, "Si": 0.04, "Hf": 0.01, "Sn": 0.37, "Sr": 0.0}, "threshold_shift_V": -0.187, "largest_force_left_eV_per_angstrom": 0.07, "dopants": {"Sn": {"effective_coordination_number": 4.57, "oxygen_bond_angstrom": 1.997, "share_of_its_oxygens_on_Si": 0.52, "share_of_its_oxygens_on_Hf": 0.4}, "Sr": {"effective_coordination_number": 3.38, "oxygen_bond_angstrom": 2.382, "share_of_its_oxygens_on_Si": 0.88, "share_of_its_oxygens_on_Hf": 0.25}}, "Si_O_Si_bridges": 39, "oxygens_on_one_Si": 19, "O_O_bonds": 0}, "structure_from_the_learned_potentials": {"cell_angstrom": [10.5, 10.5, 29.0], "elements": "O O O O Si O O Si Si Si O O Si O O O O Si Si O O O O O Si Si O Si O O O O O Si Si Si O Si Si Si Si O O O O O O Si O O O O O O O O O O Si Si Si O O Si O O Si O O O Si O O O Hf O O Hf O O O Hf O O Hf O Hf Hf O O O O Hf Hf Hf O O O Hf Hf O O O O O O O Hf Hf Hf Hf O O Hf Hf O O O O Hf O O Hf Hf O Hf O Hf O O O Hf O O O O O O Hf O O O O O O O Sn O Sr O O O Sn O Sn O O O Sn O O O O Sn Sr Sn", "tags": "0100101111100111011011101001101010000000011100100110101000010000011011102121121212222122211211122112222222111111122211111211211212121212222212111111111111111111111111", "positions_angstrom": [[6.782, 2.084, 7.326], [8.849, 5.99, 10.094], [2.41, 1.189, 8.123], [6.141, 0.869, 5.086], [0.907, 3.253, 13.271], [6.708, 7.78, 6.355], [0.329, 6.946, 12.924], [10.293, 2.211, 10.621], [10.189, 5.244, 9.616], [10.36, 4.499, 15.805], [2.329, 2.406, 12.514], [4.824, 8.987, 5.207], [7.979, 6.825, 6.773], [7.457, 2.411, 11.751], [4.7, 6.021, 9.766], [6.929, 8.019, 10.066], [10.348, 5.186, 8.008], [2.316, 0.508, 9.631], [8.418, 7.593, 9.741], [9.706, 1.882, 7.729], [1.177, 1.437, 10.324], [9.519, 8.415, 18.216], [5.362, 7.699, 12.163], [5.014, 4.557, 7.523], [7.315, 8.842, 15.466], [10.426, 5.354, 6.393], [1.465, 5.712, 5.941], [4.322, 6.533, 12.715], [2.125, 9.419, 9.173], [2.702, 5.34, 8.218], [10.127, 3.656, 10.003], [10.083, 3.88, 5.836], [6.33, 10.337, 11.789], [9.359, 0.531, 8.563], [7.016, 2.098, 5.713], [4.957, 0.007, 5.814], [5.346, 5.989, 5.265], [6.513, 0.741, 8.183], [1.21, 9.049, 7.846], [5.143, 7.518, 5.874], [9.977, 2.309, 6.182], [9.45, 8.542, 10.521], [7.016, 9.021, 13.844], [2.864, 6.833, 12.061], [9.336, 6.486, 5.897], [7.905, 10.429, 8.202], [3.383, 0.286, 10.841], [2.366, 6.455, 7.092], [0.948, 1.643, 5.847], [4.411, 9.64, 13.411], [6.084, 1.23, 9.684], [7.331, 5.355, 6.962], [10.103, 4.25, 14.096], [8.602, 1.874, 5.373], [3.767, 3.508, 9.69], [1.222, 7.476, 7.637], [6.362, 3.542, 5.313], [3.753, 7.246, 6.738], [2.174, 0.802, 6.527], [1.337, 6.184, 12.026], [5.979, 4.816, 6.243], [10.334, 9.829, 8.122], [5.356, 10.391, 7.412], [4.13, 4.898, 8.84], [1.809, 9.721, 6.499], [0.956, 5.866, 10.465], [6.274, 1.398, 11.297], [3.577, 0.885, 5.707], [9.247, 1.086, 10.104], [1.69, 4.604, 12.595], [5.802, 9.157, 12.792], [8.545, 7.534, 8.092], [7.698, 5.526, 22.087], [2.738, 4.016, 19.258], [2.447, 6.645, 22.384], [0.351, 4.681, 18.845], [0.8, 9.775, 14.755], [9.449, 1.394, 22.385], [9.564, 6.799, 20.256], [7.696, 8.052, 21.895], [3.225, 1.016, 14.836], [4.197, 4.061, 23.484], [4.188, 2.805, 21.901], [5.947, 8.018, 23.847], [2.446, 1.396, 22.385], [5.972, 1.643, 20.223], [5.949, 6.644, 22.379], [4.196, 9.311, 23.482], [2.45, 5.211, 23.914], [9.476, 2.179, 20.028], [2.312, 6.801, 20.211], [0.694, 8.052, 21.898], [8.073, 8.456, 19.843], [4.247, 2.832, 19.825], [0.841, 2.854, 19.534], [5.95, 5.21, 23.907], [0.695, 2.802, 21.903], [5.733, 4.15, 19.741], [5.92, 0.296, 18.097], [5.948, 1.394, 22.384], [9.448, 2.766, 23.855], [2.444, 8.018, 23.853], [5.947, 10.458, 23.91], [2.448, 10.46, 23.911], [4.196, 0.279, 22.092], [7.696, 2.802, 21.9], [7.547, 7.04, 18.371], [9.362, 6.082, 18.261], [7.611, 2.902, 19.728], [0.583, 8.272, 19.821], [3.974, 7.903, 19.738], [4.368, 9.485, 18.46], [5.874, 4.832, 16.744], [0.697, 9.307, 23.482], [7.698, 9.306, 23.48], [9.448, 10.457, 23.912], [4.436, 6.538, 14.334], [5.782, 7.033, 20.229], [4.258, 1.575, 18.2], [0.048, 8.85, 16.495], [7.98, 1.77, 14.522], [7.698, 0.277, 22.093], [1.49, 0.852, 15.746], [6.073, 5.712, 18.526], [9.446, 8.015, 23.85], [2.142, 5.538, 18.037], [0.964, 7.162, 17.907], [7.699, 4.06, 23.48], [7.33, 1.882, 17.923], [9.446, 5.209, 23.909], [9.643, 9.522, 20.403], [0.698, 4.059, 23.487], [2.481, 1.617, 20.276], [5.946, 2.77, 23.852], [6.83, 9.835, 19.429], [0.698, 0.276, 22.092], [0.699, 5.524, 22.094], [2.446, 2.769, 23.857], [9.449, 6.643, 22.38], [4.189, 8.054, 21.898], [1.411, 1.761, 17.92], [4.196, 5.528, 22.092], [4.056, 6.439, 18.254], [8.028, 4.618, 18.822], [10.187, 2.556, 12.272], [8.899, 8.588, 15.385], [8.558, 1.6, 16.386], [2.3, 9.346, 19.944], [9.661, 8.906, 12.863], [6.499, 7.551, 15.947], [1.828, 9.756, 17.141], [6.919, 10.172, 16.368], [3.488, 0.765, 12.908], [9.654, 3.242, 16.558], [2.692, 0.279, 18.626], [9.955, 0.31, 16.717], [4.77, 4.996, 12.393], [1.414, 4.77, 16.28], [3.633, 3.666, 11.605], [7.284, 4.908, 13.831], [4.923, 2.047, 12.072], [9.521, 5.813, 16.272], [0.94, 2.36, 14.597], [8.285, 3.3, 13.354], [4.719, 8.3, 9.713], [6.102, 5.811, 15.108]]}, "structure_after_r2SCAN": {"cell_angstrom": [10.5, 10.5, 29.0], "elements": "O O O O Si O O Si Si Si O O Si O O O O Si Si O O O O O Si Si O Si O O O O O Si Si Si O Si Si Si Si O O O O O O Si O O O O O O O O O O Si Si Si O O Si O O Si O O O Si O O O Hf O O Hf O O O Hf O O Hf O Hf Hf O O O O Hf Hf Hf O O O Hf Hf O O O O O O O Hf Hf Hf Hf O O Hf Hf O O O O Hf O O Hf Hf O Hf O Hf O O O Hf O O O O O O Hf O O O O O O O Sn O Sr O O O Sn O Sn O O O Sn O O O O Sn Sr Sn", "tags": "0100101111100111011011101001101010000000011100100110101000010000011011102121121212222122211211122112222222111111122211111211211212121212222212111111111111111111111111", "positions_angstrom": [[6.782, 2.084, 7.326], [8.842, 5.955, 10.083], [2.41, 1.189, 8.123], [6.141, 0.869, 5.086], [1.03, 2.985, 13.189], [6.708, 7.78, 6.355], [0.421, 6.695, 12.987], [10.335, 2.166, 10.55], [10.18, 5.209, 9.613], [10.639, 4.186, 15.684], [2.441, 2.206, 12.49], [4.824, 8.987, 5.207], [7.979, 6.825, 6.773], [7.528, 2.327, 11.683], [4.707, 6.007, 9.773], [7.038, 8.075, 10.143], [10.348, 5.186, 8.008], [2.36, 0.47, 9.609], [8.494, 7.59, 9.748], [9.706, 1.882, 7.729], [1.235, 1.417, 10.297], [9.82, 8.027, 17.974], [5.43, 7.536, 12.063], [5.014, 4.557, 7.523], [7.518, 8.535, 15.292], [10.426, 5.354, 6.393], [1.465, 5.712, 5.941], [4.408, 6.374, 12.617], [2.153, 9.398, 9.149], [2.702, 5.34, 8.218], [10.105, 3.613, 9.975], [10.083, 3.88, 5.836], [6.426, 10.257, 11.764], [9.359, 0.531, 8.563], [7.016, 2.098, 5.713], [4.957, 0.007, 5.814], [5.346, 5.989, 5.265], [6.513, 0.741, 8.183], [1.21, 9.049, 7.846], [5.143, 7.518, 5.874], [9.977, 2.309, 6.182], [9.659, 8.44, 10.427], [7.168, 8.777, 13.693], [2.923, 6.654, 12.039], [9.336, 6.486, 5.897], [7.905, 10.429, 8.202], [3.441, 0.207, 10.8], [2.366, 6.455, 7.092], [0.948, 1.643, 5.847], [4.554, 9.456, 13.336], [6.076, 1.19, 9.679], [7.331, 5.355, 6.962], [10.338, 3.999, 14.024], [8.602, 1.874, 5.373], [3.785, 3.484, 9.657], [1.222, 7.476, 7.637], [6.362, 3.542, 5.313], [3.753, 7.246, 6.738], [2.174, 0.802, 6.527], [1.408, 5.996, 12.014], [5.979, 4.816, 6.243], [10.334, 9.829, 8.122], [5.356, 10.391, 7.412], [4.13, 4.898, 8.84], [1.809, 9.721, 6.499], [0.972, 5.765, 10.458], [6.349, 1.31, 11.281], [3.577, 0.885, 5.707], [9.284, 1.033, 10.101], [1.798, 4.379, 12.482], [5.937, 8.981, 12.67], [8.545, 7.534, 8.092], [8.017, 5.082, 21.822], [3.042, 3.596, 19.038], [2.765, 6.201, 22.118], [0.662, 4.29, 18.673], [1.074, 9.411, 14.563], [9.767, 0.95, 22.12], [9.893, 6.436, 20.02], [8.015, 7.608, 21.63], [3.402, 0.857, 14.785], [4.515, 3.617, 23.218], [4.507, 2.361, 21.635], [6.266, 7.574, 23.581], [2.765, 0.952, 22.12], [6.278, 1.193, 19.936], [6.267, 6.2, 22.113], [4.514, 8.866, 23.216], [2.768, 4.767, 23.648], [9.782, 1.777, 19.779], [2.649, 6.383, 19.938], [1.012, 7.608, 21.632], [8.405, 8.083, 19.596], [4.544, 2.416, 19.569], [1.134, 2.452, 19.313], [6.268, 4.766, 23.642], [1.013, 2.358, 21.637], [6.041, 3.709, 19.473], [6.212, -0.078, 17.966], [6.266, 0.95, 22.118], [9.766, 2.322, 23.59], [2.763, 7.574, 23.588], [6.265, 10.014, 23.645], [2.766, 10.016, 23.646], [4.515, -0.165, 21.826], [8.015, 2.358, 21.634], [7.859, 6.642, 18.165], [9.671, 5.687, 18.082], [7.918, 2.509, 19.493], [0.912, 7.911, 19.555], [4.311, 7.498, 19.47], [4.63, 9.086, 18.17], [6.158, 4.466, 16.481], [1.015, 8.863, 23.217], [8.016, 8.862, 23.215], [9.766, 10.013, 23.646], [4.551, 6.363, 14.245], [6.058, 6.539, 19.987], [4.537, 1.17, 17.947], [0.301, 8.401, 16.214], [8.104, 1.614, 14.396], [8.016, -0.167, 21.828], [1.645, 0.52, 15.607], [6.399, 5.298, 18.291], [9.765, 7.571, 23.584], [2.459, 5.16, 17.867], [1.273, 6.763, 17.709], [8.017, 3.616, 23.215], [7.63, 1.496, 17.733], [9.765, 4.765, 23.644], [9.962, 9.174, 20.125], [1.016, 3.614, 23.221], [2.784, 1.185, 20.018], [6.265, 2.325, 23.586], [6.963, 9.291, 19.283], [1.016, -0.169, 21.827], [1.018, 5.08, 21.828], [2.764, 2.325, 23.592], [9.768, 6.199, 22.115], [4.507, 7.61, 21.632], [1.685, 1.358, 17.686], [4.515, 5.084, 21.827], [4.372, 6.044, 17.995], [8.327, 4.226, 18.602], [10.25, 2.43, 12.19], [9.093, 8.259, 15.178], [8.823, 1.29, 16.172], [2.64, 8.944, 19.739], [9.811, 8.708, 12.718], [6.694, 7.258, 15.791], [1.99, 9.348, 16.985], [7.183, 9.858, 16.212], [3.636, 0.586, 12.862], [9.891, 2.95, 16.446], [2.985, -0.138, 18.375], [10.161, -0.062, 16.463], [4.867, 4.827, 12.328], [1.713, 4.375, 16.11], [3.681, 3.519, 11.572], [7.524, 4.81, 13.653], [5.006, 1.938, 12.074], [9.863, 5.547, 16.102], [0.949, 1.93, 14.415], [8.439, 3.152, 13.248], [4.85, 8.274, 9.625], [6.222, 5.567, 14.909]]}, "run_times": ["melt and quench of 2 cells with the learned potential PET-MAD, 64 runs (166 atoms): 2,169 to 5,450 s each on 4 vCPUs (AMD EPYC, Intel Xeon).", "r²SCAN relaxation, 127 runs (166 atoms): 110 to 1,096 s each on 16 vCPUs (AMD EPYC, Intel Xeon).", "HSE06 single point, 4 runs (166 atoms): 696 to 1,161 s each on 16 vCPUs (Intel Xeon)."]}